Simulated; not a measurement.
{"formula": "Ca2Pt4GeSb3", "space_group": "P-4m2", "property": "optical response and colour of a metal", "method": {"name": "r²SCAN", "program": "dft", "known_error": "In our tests on 21 metals, its reflectance near 633 nm missed the measured one by 4 percentage points in the median, but by 19 to 28 in copper, TiN and AuAl₂, and in an earlier test by 38 in VN."}, "notes": ["The spectrum is that of independent particles, without local fields or spin–orbit coupling. The free electrons' damping isn't calculated, but taken as 0.1 eV. The transitions between bands are smeared by 0.1 eV, and their lifetimes, which would smooth peaks and dips, are left out.", "A reflectance is a flat surface's at normal incidence, and the colour is that of its mirror reflection in daylight. They and ε are means over polarisations. The film is free-standing and has that mean ε, and the sunlight is AM1.5G. The sphere is far smaller than the wavelength, and a value for a range is a mean over photon energy.", "The lowest plasmon is taken as the first energy at which ε₁ rises through zero with an ε₂ under 2, or under 5 if that zero is sharp. The strongest peak of energy loss can lie far higher. Over 8 eV ε₁ often grazes zero, so the plasmon can be many eV wide, and another zero could have counted. Its energy hasn't been tested against measurement."], "values": {"unscreened_plasma_energy_of_free_electrons_eV": 4.61, "least_unscreened_plasma_energy_over_polarisations_eV": 3.74, "polarisation_of_plasmon_and_onset": "across c", "lowest_plasmon_eV": 13.86, "interband_onset_eV": null, "reflectance_percent": {"450 nm": 36, "550 nm": 48, "633 nm": 55, "650 nm": 56}, "permittivity_at_633_nm": {"ε1": -4.8, "ε2": 12}, "interband_ε2": {"0.5 eV": 51, "0.75 eV": 36, "1 eV": 25, "1.25 eV": 22, "1.5 eV": 18, "2 eV": 11, "3 eV": 8.2, "5 eV": 7.5}, "plasmonic_quality_−ε1/ε2_at_633_nm": 0.42, "colour_CIELAB": {"L*": 75, "a*": 1, "b*": 12, "C*": 12}, "sunlight_absorbed_by_an_opaque_piece_percent": 41, "daylight_through_a_10_nm_film_percent": 40, "width_of_hyperbolic_range_eV": 0.0, "absorption_of_a_small_sphere_in_water_um2_per_um3": {"400 to 700 nm": 25, "700 to 1350 nm": 6.7}, "mean_interband_ε2_from_800_to_2500_nm": 28}, "structure": {"cell": {"a": 4.535, "c": 10.55}, "sites": [["Ca", "2g", 0, 0.5, 0.2462], ["Pt", "1a", 0, 0, 0], ["Pt", "1b", 0.5, 0.5, 0], ["Pt", "2g", 0, 0.5, 0.6214], ["Ge", "1c", 0.5, 0.5, 0.5], ["Sb", "1d", 0, 0, 0.5], ["Sb", "2g", 0, 0.5, 0.8669]], "relaxed_in": "r²SCAN", "starting_structure": "a calculated one from the Alexandria database"}, "ground_state": {"method": "r²SCAN", "program": "dft", "energy_above_hull_meV_per_atom": 90, "magnetic_order": "none"}, "notes_on_the_results": {"notes": ["The free electrons' plasma energy is 4.61 eV (5.0 across c and 3.7 along c). The plasmon is given for light polarised across c, where the crystal conducts best. That polarisation's ε₁ first rises through zero at 2.80 eV, but with an ε₂ of 8.4 that is too damped to count as a plasmon. The lowest zero that is sharp, or has little loss, is the plasmon at 13.86 eV.", "For light polarised across c, the ε₂ of the transitions between bands is already over 1 at 0.3 eV, the lowest energy that is looked at, so no onset is given. A clear window, in which it stays under 1 just above the plasmon, is looked for only where the plasmon lies under 5 eV.", "At 633 nm, depending on the polarisation, it reflects 52% across c and 59% along c, a contrast of 7 points.", "The absorption of a small sphere of it in water has no strong, clear peak between 0.5 and 5 eV, but rises to 51 μm² per μm³ by 5 eV. The sphere's plasmon needs ε₁ near −3.5 and a small ε₂.", "From 7.14 eV to 7.78 eV, ε₁ is negative for one polarisation and positive for another, and that is the widest of several such stretches. But to count as hyperbolic it has to be larger in size than ε₂ in both, and no such range is 0.05 eV wide. Within that stretch it comes nearest at 7.40 eV, where ε is −0.93 + 5.6i across c and 0.73 + 5.1i along c."]}, "run_times": {"this_property": ["r²SCAN single point with independent-particle optics (10 atoms, 294 k-points, 147-point k-mesh for the optics, 170 bands, k·p interpolation between the k-points): 4.3 min on 4 vCPUs (Intel Xeon)."]}}